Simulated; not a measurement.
{"formula": "KNaSnS2", "space_group": "C2/m", "property": "Mössbauer parameters", "of": {"nucleus": "119Sn"}, "method": {"name": "r²SCAN+rVV10", "program": "dft", "known_error": "In our tests its isomer shifts missed 27 measured ones by 0.12 mm/s on average, and its splittings were typically a quarter off, and too large for tin(II)."}, "notes": ["The parameters are for atoms at rest. Velocities are for the γ ray of 23.87 keV. The splitting has the sign of eQVzz, for the excited level's tabulated quadrupole moment Q of −132 mb (Stone, IAEA, INDC(NDS)-0833, 2021).", "The isomer shift is against CaSnO₃ or SnO₂, from the density at the nucleus by a straight line that is fitted to the measured shifts of 27 sites. How well it ranks similar crystals hasn't been tested.", "Spin–orbit coupling is left out, which can move the gradients at and beside Sn. In our tests it moved some heavy elements' by next to nothing, and Bi's in Bi₂Se₃ by over half.", "The remaining notes are on the crystal's structure and ground state.", "The gap in r²SCAN+rVV10 is typically 20 to 30% too narrow, by our tests."], "caution": "The crystal's structure or ground state is in some doubt; see the notes after the results.", "values": {"sites": {"Sn": {"isomer_shift_mm_per_s": 2.43, "quadrupole_splitting_mm_per_s": 2.01, "Vzz_1e21_V_per_m2": -23.9, "asymmetry": 0.28, "Vzz_axis": "at 35° to its shortest bond (to S)"}}}, "structure": {"cell": {"a": 20.026, "b": 3.94, "c": 7.206, "beta": 103.07}, "sites": [["K", "4i", 0.0678, 0, 0.2871], ["Na", "4i", 0.2507, 0, 0.7324], ["Sn", "4i", 0.4017, 0, 0.2048], ["S", "4i", 0.161, 0, 0.9978], ["S", "4i", 0.3381, 0, 0.4555]], "relaxed_in": "r²SCAN+rVV10", "starting_structure": "a calculated one from the Alexandria database"}, "ground_state": {"method": "r²SCAN+rVV10", "program": "dft", "energy_above_hull_meV_per_atom": 59, "magnetic_order": "none"}, "notes_on_the_results": {"notes": ["By Löwdin's projections, Sn's valence shell holds 1.60 s and 2.15 p electrons, of which the p orbital along the axis of Vzz holds 0.94 electrons, and the two across it 0.61 each on average. These counts move charge from anions to cations, so they compare only between sites with like neighbours, and to about 0.03 electron. In our tests such counts followed large changes of a gradient, but not always those of about 10%. In a few test crystals an s electron was worth about +3.6 mm/s of shift, and a p electron −0.4.", "The remaining notes are on the crystal's structure and ground state.", "The crystal's relaxation moved far from the starting structure."]}, "run_times": {"this_property": ["r²SCAN+rVV10 single point with electric field gradients (10 atoms, 150 k-points): 7 s on 16 vCPUs (Intel Xeon).", "r²SCAN+rVV10 single point (10 atoms, 150 k-points): 18 s on 16 vCPUs (Intel Xeon).", "Together these used 6.7 vCPU-minutes."]}}